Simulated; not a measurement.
{"step": "SiBr* + H* → HBr* + Si*", "face": "C49-TiSi₂(021)", "about": "Part of a network of reactions for the thermal atomic layer deposition of TiSi2 on itself. The slab was cut from the crystal at rev-vdW-DF2's lattice (a = 3.537, b = 13.585, c = 3.572 Å), and is 8.6 Å thick, with its lowest 56% of atoms held and Si outermost. In rev-vdW-DF2 it had the lowest surface energy, by only 0.1%, of 34 endings of 9 low-index faces that aren't polar, each in its smallest cell, at chemical potentials midway between those of the film's equilibria with its two neighbouring solids. In rev-vdW-DF2's tests of this slab with Cl, CO and an adatom, a finer k-mesh than the energies' moved an energy of adsorption by up to 0.010 eV (0.7%), a wider cell (where the site was the same) by 0.01 eV (0.8%), and more held layers by 0.04 eV (3.3%), where the percentages are of those energies' mean size. By rev-vdW-DF2's static energies this ending would take up more Si even at the film's Si-poor limit, so a lone fragment here binds to a face that would probably be partly covered. The solid TiSi2 of a cycle's reactions is the usual form, against which this one's static energy is -0.015 eV an atom in rev-vdW-DF2. The film is taken to be this form of the crystal, though it may grow in another, or be amorphous.", "method": "Plane-wave PAW DFT in our DFT code. rev-vdW-DF2 made the structures and vibrations, from starts that learned potentials proposed, and r²SCAN+rVV10, optB88-vdW and RPBE are single points on those structures. optB88-vdW is close kin to rev-vdW-DF2, so their agreement shows little, and RPBE has no dispersion, so it binds large fragments too weakly. A star marks what is adsorbed. Each fragment is alone in its cell on a clean face, where a film that grows is crowded and rough. Energies are electronic, with no zero-point energy unless they say so. The slab is Ti30Si60, with its lowest 50 atoms held, in a cell of 1.36 nm² by 25 Å, with a dipole correction. Its k-mesh is 2×2 shifted for structures and 3×3 for energies, which are extrapolated from a Gaussian smearing of 0.2 eV. Each energy had a search for lower electronic states. rev-vdW-DF2's also tested for a magnet, and the other methods have spin only where it found one. Wavenumbers are with the slab held still, so by the reduced mass the stretch of a bond to one of its atoms is too low, by up to about half where that atom is much the lighter. Reactants and products are each at their lowest found, and apart, from runs that aren't among those timed here. Atoms count as bonded within 1.22 times the sum of their covalent radii plus 0.1 Å, and hollows of different stacking aren't told apart.", "search": "The learned potential PET-MAD began 18 scans and 40 guesses with the bonds half made, and refined the lowest, which it also tried at 24 other places. Another learned potential climbed from 32 copies of the lowest tops. DFT tried 2 of the lowest paths, and a lower one may exist. Moves between sites and conformers are taken to be faster than the step. One calculator jumped between all these structures, which is the likely cause of any warning on its trajectory's energy.", "known_errors": ["Against 15 barriers of small molecules on Ru, Rh, Ir and NiAl, derived from measurements (three are those of functionals that match molecular beams, one of them RPBE), the mean absolute error was 0.41 eV (46% of the mean size) in rev-vdW-DF2, 0.50 (55%) in r²SCAN+rVV10, 0.35 (39%) in optB88-vdW and 0.16 (18%) in RPBE. On average rev-vdW-DF2 put the 7 from the gas 0.56 eV (77%) too low, the 5 splittings on the surface 0.29 eV (31%) too low and the 3 recombinations 0.28 eV (22%) too high. In rev-vdW-DF2, 29 differences between them of over 0.2 eV (0.87 on average) were 58% off, and 86% had the right sign. So rev-vdW-DF2 missed our pass mark (0.2 eV and 25%, with differences under 50% off and 85% right in sign). RPBE met it. Trends between faces are barely tested. No measured case had a halogen, a precursor or a large ligand, or was on Mo or a silicide.", "A random 162 steps were searched again on PET-MAD alone, about three times as hard and from another seed. In rev-vdW-DF2 its top was over 0.1 eV lower (about 14% of a typical barrier) in 24, and that much higher in 11. Only 10 of the lower ones were converged saddles that lead to the products, and those were at most 0.5 eV lower.", "As a test of the program alone, VASP made r²SCAN+rVV10 single points on the same structures for 1099 steps of smaller fragments without spin. Its barriers differed from our DFT code's by a mean 0.004 eV (0.6% of their mean size), and by at most 0.03."], "outcome": "The top is a saddle that was converged on DFT's forces, with a negative curvature along its mode. DFT relaxations from its two sides gave the structures before and after it. Those could stop at 0.05 eV/Å, so either may be a shelf and no true minimum.", "top_above_the_reactants_eV": {"rev-vdW-DF2": 1.6, "r²SCAN+rVV10": 1.78, "optB88-vdW": 1.52, "RPBE": 1.56, "range": "0.26 eV, 16% of their mean size (0.26 eV without RPBE)"}, "reaction_energy_eV": {"rev-vdW-DF2": 1.52, "r²SCAN+rVV10": 1.68, "optB88-vdW": 1.43, "RPBE": 1.43, "range": "0.25 eV, 17% of their mean size (0.25 eV without RPBE)", "signs": "agree"}, "rates": {"about": "By transition-state theory, at kT/h over the highest in free energy of the top and the two sides, with no tunnelling, diffusion or count of equivalent paths. Where two fragments meet, a constant is per site, and is to be multiplied by both coverages. The adsorbate's atoms vibrate harmonically on a rigid slab, with imaginary modes and those under 50 cm⁻¹ raised to that, which understates the entropy of what is loosely bound.", "°C": [200, 300, 400], "forward": {"rev-vdW-DF2_zero_point_change_to_the_top_eV": -0.09, "rev-vdW-DF2_prefactor_over_the_top_at_300_°C_per_s": "7.6e+12", "log10_rate_constant_per_s": {"rev-vdW-DF2": [-3.2, -0.3, 1.7], "r²SCAN+rVV10": [-5.1, -1.9, 0.3], "optB88-vdW": [-2.4, 0.3, 2.2], "RPBE": [-2.8, 0.0, 2.0], "range": [2.7, 2.2, 1.9], "range_without_RPBE": [2.7, 2.2, 1.9]}}, "backward": {"rev-vdW-DF2_zero_point_change_to_the_top_eV": -0.06, "rev-vdW-DF2_prefactor_over_the_top_at_300_°C_per_s": "7.6e+11", "log10_rate_constant_per_s": {"rev-vdW-DF2": [11.8, 11.8, 11.8], "r²SCAN+rVV10": [11.5, 11.6, 11.6], "optB88-vdW": [11.6, 11.6, 11.7], "RPBE": [11.2, 11.4, 11.4], "range": [0.6, 0.4, 0.4], "range_without_RPBE": [0.3, 0.2, 0.2]}}}, "in_rev-vdW-DF2": {"apart": {"SiBr*": "Si to 4 Si and 2 Ti", "H*": "H to 1 Si", "HBr*": "no bond to the slab", "Si*": "Si to 2 Si and 2 Ti"}, "along_the_path": {"before": {"eV_against_the_top_on_the_structures_mesh": -1.35, "parting_Si1–Br2_Å": 2.24, "forming_Br2–H3_Å": 4.61, "bonded": "Si to 2 Si and 1 Ti; H to 1 Si"}, "top": {"eV_against_the_top_on_the_structures_mesh": 0.0, "parting_Si1–Br2_Å": 3.04, "forming_Br2–H3_Å": 1.67, "bonded": "Si to 2 Si and 1 Ti; H to 1 Si"}, "after": {"eV_against_the_top_on_the_structures_mesh": -0.1, "parting_Si1–Br2_Å": 4.92, "forming_Br2–H3_Å": 1.5, "bonded": "Si to 2 Si and 2 Ti"}}, "at_the_top": {"bonds_to_the_slab_Å": {"Si1–Si(s)": [2.27, 2.34], "Si1–Ti(s)": [2.81], "H3–Si(s)": [1.83]}, "own_bonds_Å": {"Br2–H3": 1.67}, "bader_charge_e": -0.21, "bader_charges_e": {"Si1": 0.08, "Br2": -0.32, "H3": 0.03}, "work_function_eV": {"clean": 4.95, "with_it": 5.28}, "d_band_centre_of_the_bonded_atoms_when_clean_eV": 1.01, "largest_move_of_a_slab_atom_Å": 0.12, "wavenumbers_cm-1": "205i 15 53 99 189 324 442 548 671", "structure_Å": "Si1 0.00 0.00 1.18; Br2 -0.64 2.39 2.96; H3 -0.90 3.03 1.44; Ti(s) -1.20 0.55 -1.29; Si(s) 1.46 0.84 -0.34; Si(s) -0.94 -1.85 0.10; Si(s) -1.33 3.11 -0.33"}}, "run_times": ["a search for a fragment's poses with the learned potential PET-MAD (92 atoms): 157 s on 16 vCPUs (Intel Xeon).", "a search for a step's saddles with the learned potential PET-MAD (93 atoms): 1,531 s on 16 vCPUs (AMD EPYC).", "rev-vdW-DF2 search for a saddle and its ends in our DFT code, with the learned potential PET-MAD choosing the steps, 2 runs (93 atoms): 390 to 496 s each on 16 vCPUs (AMD EPYC).", "rev-vdW-DF2 relaxation of a slab in our DFT code (90 atoms): 52 s on 16 vCPUs (Intel Xeon).", "rev-vdW-DF2 single point on a slab in our DFT code, with a search for lower electronic states, 3 runs (90 to 93 atoms): 31 to 387 s each on 16 vCPUs (AMD EPYC, Intel Xeon).", "r²SCAN+rVV10 single point on a slab in our DFT code, with a search for lower electronic states, 2 runs (90 to 93 atoms): 119 to 140 s each on 16 vCPUs (AMD EPYC, Intel Xeon).", "optB88-vdW single point on a slab in our DFT code, with a search for lower electronic states, 2 runs (90 to 93 atoms): 33 to 80 s each on 16 vCPUs (AMD EPYC, Intel Xeon).", "RPBE single point on a slab in our DFT code, with a search for lower electronic states, 2 runs (90 to 93 atoms): 41 to 44 s each on 16 vCPUs (AMD EPYC).", "searches for saddles and their ends with a learned potential, and not DFT (93 atoms): 7 s on one shared H100.", "rev-vdW-DF2 force constants of an adsorbate by finite differences in our DFT code (93 atoms): 296 s on 16 vCPUs (AMD EPYC)."]}